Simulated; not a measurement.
{"material": "bilayer Sn₂As₂Te₅", "family": "van der Waals bilayers", "design": {"layer": "Sn2As2Te5"}, "method": "The DFT code. r²SCAN+rVV10 with PAW at 500 eV (700 eV for the lattice) and 0.1 eV of Gaussian smearing, on two layers in about 14 Å or more of vacuum. The lattice and atoms are relaxed, and again with the layers pressed up to 1.2 Å closer, and the lower minimum is kept. Then one layer is moved in steps of 0.1 to 0.25 Å, and the planes of atoms are nudged. Band gaps are found on a k-mesh, where any spin–orbit shift is r²SCAN's, and any shift to HSE06 is interpolated from a mesh that may be coarser.", "check_against_measurements": {"summary": "Against the shear modes of few-layer graphene, hBN and 18 stacks of chalcogenides, measured by Raman scattering or pump and probe, the mean shear stiffness was 38% off in a change between two of them, and it met the check's bar only without Bi₂Te₃ (Zhao et al., 2014), which had been set aside beforehand. It was too low in every case, and by 26 to 62% in the tellurides, among them MnBi₂Te₄ (Bartram et al., 2022), the only magnet or ternary, and one crystal's softer direction was threefold off (Froehlicher et al., 2017). Against breathing modes the normal stiffness was too low in 17 of 20 crystals, and most of its error is from Bi₂Te₃ and MnBi₂Te₄, whose measurements others contradict. The gap was 0.15 Å wider on average than 26 bulk crystals' (Crystallography Open Database), or 0.08 Å without the four whose outermost atoms are pnictogens. The work of separation missed its bar, and at 0.19 J/m² off in a change did no better than predicting none.", "properties": {"shear stiffness": {"bar": "met", "least_change_taken_as_resolved": "40%"}, "normal stiffness": {"bar": "missed, with an error in a change of 76% on all 20 crystals, against a bar of 28%, and 104% for predicting no change", "least_change_taken_as_resolved": "80%"}, "gap between the layers": {"bar": "missed, with an error in a change of 0.33 Å, against a bar of 0.15, and 0.64 for predicting no change", "least_change_taken_as_resolved": "0.35 Å"}}, "failed": {"work of separation": "an error in a change of 0.19 J/m², against a bar of 0.10 and 0.19 for predicting no change"}}, "no_result": "The stack is not at a minimum: its energy falls as some of its planes move.", "run_times": ["r²SCAN+rVV10 relaxation of the lattice in the DFT code, 2 runs (18 atoms): 194 to 616 s each on 16 vCPUs (AMD EPYC).", "r²SCAN+rVV10 relaxation, 3 runs (9 to 18 atoms): 26 to 57 s each on 16 vCPUs (AMD EPYC, Intel Xeon).", "r²SCAN+rVV10 single points, 13 runs (18 atoms): 90 to 1,264 s each on 16 vCPUs (AMD EPYC, Intel Xeon)."]}